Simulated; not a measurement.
{"formula": "Tl3VS4", "space_group": "I-43m", "property": "Raman spectrum", "method": {"name": "harmonic modes at Γ, from force constants by displacements in r²SCAN+rVV10, and Born charges and Raman tensors by perturbation theory in r²SCAN, with Placzek's formula for a powder's areas at 532 nm and 300 K, off resonance", "program": "The DFT code, with our own scripts for the modes, their symmetries and their areas", "known_error": "In our tests on 40 insulators, half of 110 measured Raman lines were met within 1.4%, and nine in ten within 7%; the line of largest area was the one that is measured strongest in 8 of 10 crystals (whose spectra we took from memory), and no efficiency was set against a measured one."}, "notes": ["Strongest means of largest area. Widths aren't calculated, and a narrow line may stand taller.", "Only a few kinds of bond are examined in naming a mode's motion, so it may also stretch others.", "The vibrations are calculated without spin–orbit coupling, which can shift them with such heavy atoms.", "Stability away from Γ wasn't calculated.", "The remaining notes are on the crystal's structure and ground state.", "The gap in r²SCAN+rVV10 is typically 20 to 30% too narrow, by our tests."], "caution": "Some of these results are doubtful; see the notes after them.", "values": {"lines_allowed_by_symmetry": 6, "strongest_line_cm-1": 169, "strongest_line_percent_of_area": 82, "strongest_line_efficiency_1e-9_per_cm_per_sr": 18000, "total_efficiency_1e-9_per_cm_per_sr": 22000, "lines": [{"frequency_cm-1": 33, "symmetry": "T2", "area_percent_of_strongest": null, "kinetic_energy_and_motion": "Tl 92%"}, {"frequency_cm-1": 84, "symmetry": "T2", "area_percent_of_strongest": "<1", "kinetic_energy_and_motion": "S 47%, Tl 30%, V 23%; shifts VS₄ groups"}, {"frequency_cm-1": 169, "symmetry": "E", "area_percent_of_strongest": 100, "kinetic_energy_and_motion": "S 100%; bends VS₄ groups"}, {"frequency_cm-1": 192, "symmetry": "T2", "area_percent_of_strongest": "<1", "kinetic_energy_and_motion": "S 87%; bends VS₄ groups"}, {"frequency_cm-1": 403, "symmetry": "A1", "area_percent_of_strongest": 20, "kinetic_energy_and_motion": "S 100%; stretches V–S symmetrically"}, {"frequency_cm-1": 472, "symmetry": "T2", "area_percent_of_strongest": 2, "kinetic_energy_and_motion": "V 55%, S 45%; stretches V–S antisymmetrically"}], "optical_modes_by_where_symmetry_allows_them": {"Raman": "A1 + E", "Raman and infrared": "4T2", "neither Raman nor infrared": "2T1"}, "mean_electronic_permittivity": 7.44}, "structure": {"cell": {"a": 7.503}, "sites": [["Tl", "6b", 0, 0.5, 0.5], ["V", "2a", 0, 0, 0], ["S", "8c", 0.1657, 0.1657, 0.1657]], "relaxed_in": "r²SCAN+rVV10", "starting_structure": "a measured one from the Crystallography Open Database"}, "ground_state": {"method": "r²SCAN+rVV10", "program": "dft", "energy_above_hull_meV_per_atom": 0, "magnetic_order": "none"}, "notes_on_the_results": {"notes": ["Its lines under 50 cm⁻¹ aren't counted among the strongest, in the shares or in the efficiencies. They lie close to the laser's own line, and their areas go nearly as the inverse square of an unsure frequency. As calculated, and in percent of the strongest line above 50 cm⁻¹, the area is 12 at 33 cm⁻¹.", "With a least direct gap of only 2.11 eV in r²SCAN+rVV10, the Raman strengths are rough, and in our test a gap of 1.2 eV gave ZnO the wrong strongest line. They grow fast as a gap narrows, so any error in the gap shows in them, and a laser of 2.33 eV that is near the real gap, or above it, gives other strengths, by resonance.", "Polar modes are given at their transverse frequencies, with only the Raman area that is scattered within about 15 cm⁻¹ of those. Their longitudinal and oblique waves scatter at other frequencies, up to 486 cm⁻¹, and are left out of the lines, the total and the shares."]}, "run_times": {"this_property": ["r²SCAN+rVV10 finite-difference Γ-point phonons with their ground state (8 atoms, 5×5×5 k-mesh): 21 s on 16 vCPUs (AMD EPYC).", "r²SCAN DFPT permittivity and Born charges with their ground state (8 atoms, 5×5×5 k-mesh, further k-points of its own for the field's response): 11 s on 4 vCPUs (AMD EPYC).", "r²SCAN DFPT Raman tensors and χ⁽²⁾ with their ground state (8 atoms, 4×4×4 k-mesh, further k-points of its own for the field's response): 63 s on 16 vCPUs (Intel Xeon).", "Together these used 23 vCPU-minutes."]}}